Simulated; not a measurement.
{"formula": "Zn4BeS5", "space_group": "I-4m2", "property": "Raman spectrum", "method": {"name": "harmonic modes at Γ, from force constants, Born charges and Raman tensors by perturbation theory in r²SCAN, with Placzek's formula for a powder's areas at 532 nm and 300 K, off resonance", "program": "The DFT code, with our own scripts for the modes, their symmetries and their areas", "known_error": "In our tests on 40 insulators, half of 110 measured Raman lines were met within 1.4%, and nine in ten within 7%; the line of largest area was the one that is measured strongest in 8 of 10 crystals (whose spectra we took from memory), and no efficiency was set against a measured one."}, "notes": ["Strongest means of largest area. Widths aren't calculated, and a narrow line may stand taller.", "Only a few kinds of bond are examined in naming a mode's motion, so it may also stretch others.", "The remaining notes are on the crystal's structure and ground state.", "The gap in r²SCAN is typically 20 to 30% too narrow, by our tests."], "caution": "Some of these results are doubtful; see the notes after them.", "values": {"lines_allowed_by_symmetry": 18, "strongest_line_cm-1": 155, "strongest_line_percent_of_area": 28, "strongest_line_efficiency_1e-9_per_cm_per_sr": 49, "total_efficiency_1e-9_per_cm_per_sr": 170, "lines": [{"frequency_cm-1": 73, "symmetry": "E", "area_percent_of_strongest": 10, "kinetic_energy_and_motion": "Zn 75%, S 25%"}, {"frequency_cm-1": 75, "symmetry": "E", "area_percent_of_strongest": "<1", "kinetic_energy_and_motion": "Zn 72%, S 26%"}, {"frequency_cm-1": 91, "symmetry": "E", "area_percent_of_strongest": 5, "kinetic_energy_and_motion": "Zn 82%, S 18%"}, {"frequency_cm-1": 123, "symmetry": "A1", "area_percent_of_strongest": 41, "kinetic_energy_and_motion": "Zn 74%, S 26%"}, {"frequency_cm-1": 140, "symmetry": "B2", "area_percent_of_strongest": "<1", "kinetic_energy_and_motion": "Zn 63%, S 34%"}, {"frequency_cm-1": 155, "symmetry": "E", "area_percent_of_strongest": 100, "kinetic_energy_and_motion": "S 61%, Zn 23%, Be 17%"}, {"frequency_cm-1": 208, "symmetry": "A1", "area_percent_of_strongest": 9, "kinetic_energy_and_motion": "Zn 93%"}, {"frequency_cm-1": 257, "symmetry": "B2", "area_percent_of_strongest": 4, "kinetic_energy_and_motion": "S 53%, Zn 42%; stretches Zn–S"}, {"frequency_cm-1": 284, "symmetry": "E", "area_percent_of_strongest": 19, "kinetic_energy_and_motion": "S 71%, Zn 29%; stretches Zn–S"}, {"frequency_cm-1": 294, "symmetry": "E", "area_percent_of_strongest": 3, "kinetic_energy_and_motion": "S 76%, Zn 24%; stretches Zn–S"}, {"frequency_cm-1": 307, "symmetry": "E", "area_percent_of_strongest": 5, "kinetic_energy_and_motion": "S 81%, Zn 19%; stretches Zn–S"}, {"frequency_cm-1": 310, "symmetry": "B2", "area_percent_of_strongest": 4, "kinetic_energy_and_motion": "S 75%, Zn 22%; stretches Zn–S"}, {"frequency_cm-1": 315, "symmetry": "E", "area_percent_of_strongest": 31, "kinetic_energy_and_motion": "S 84%, Zn 16%; stretches Zn–S"}, {"frequency_cm-1": 340, "symmetry": "A1", "area_percent_of_strongest": 71, "kinetic_energy_and_motion": "S 93%"}, {"frequency_cm-1": 344, "symmetry": "B2", "area_percent_of_strongest": "<1", "kinetic_energy_and_motion": "S 87%; stretches Zn–S"}, {"frequency_cm-1": 353, "symmetry": "A1", "area_percent_of_strongest": 33, "kinetic_energy_and_motion": "S 74%, Zn 26%; stretches Zn–S"}, {"frequency_cm-1": 427, "symmetry": "E", "area_percent_of_strongest": 15, "kinetic_energy_and_motion": "Be 79%, S 21%; stretches Be–S"}, {"frequency_cm-1": 564, "symmetry": "B2", "area_percent_of_strongest": 2, "kinetic_energy_and_motion": "Be 87%; stretches Be–S"}], "optical_modes_by_where_symmetry_allows_them": {"Raman": "4A1", "Raman and infrared": "5B2 + 9E"}, "mean_electronic_permittivity": 5.34}, "structure": {"cell": {"a": 3.726, "c": 26.625}, "sites": [["Zn", "4e", 0, 0, 0.1981], ["Zn", "4e", 0, 0, 0.4057], ["Be", "2a", 0, 0, 0], ["S", "2c", 0, 0.5, 0.25], ["S", "4f", 0, 0.5, 0.042], ["S", "4f", 0, 0.5, 0.6462]], "relaxed_in": "r²SCAN", "starting_structure": "a calculated one, made by putting other elements into a structure from the Materials Project or the Crystallography Open Database and relaxing it with the learned potential PET-OMat"}, "ground_state": {"method": "r²SCAN", "program": "dft", "energy_above_hull_meV_per_atom": 22, "magnetic_order": "none"}, "notes_on_the_results": {"notes": ["The line at 340 cm⁻¹ is 71% as strong as the strongest, so the calculation's error could make them change places.", "For the three strongest lines, the sites with at least 15% of the kinetic energy are: S2 (60%), Zn2 (22%) and Be (17%) in the E line at 155 cm⁻¹; S2 (68%) and S3 (25%) in the A1 line at 340 cm⁻¹; Zn2 (53%), Zn1 (20%) and S3 (19%) in the A1 line at 123 cm⁻¹. An element's sites are numbered in the structure's order.", "Polar modes are given at their transverse frequencies, with only the Raman area that is scattered within about 15 cm⁻¹ of those. Their longitudinal and oblique waves scatter at other frequencies, up to 581 cm⁻¹, and are left out of the lines, the total and the shares.", "A separate calculation of its harmonic spectrum, by frozen waves, found no imaginary mode at its own wavevectors."]}, "run_times": {"this_property": ["r²SCAN DFPT Γ-point phonons, permittivity and Born charges with their ground state (10 atoms, 49 k-points, further k-points of its own for the field's response): 24 s on 16 vCPUs (AMD EPYC).", "r²SCAN DFPT Raman tensors and χ⁽²⁾ with their ground state (10 atoms, 25 k-points, 200-point k-mesh for the density and further k-points of its own for the field's response): 71 s on 16 vCPUs (AMD EPYC).", "Together these used 25 vCPU-minutes."]}}